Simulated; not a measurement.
{"formula": "YPSe2S2", "space_group": "P-1", "property": "band gap", "method": {"name": "HSE06, without phonons or spin–orbit coupling, but for the values that name the coupling", "program": "dft", "known_error": "In our tests on 150 semiconductors to which it gave 1 to 4 eV, HSE06 missed the measured gap by 0.3 eV on average, and was up to about 1 eV too narrow in ionic ones."}, "notes": ["HSE06's band edges were sought on its k-mesh, at points where the ground state's bands lie at or near their edges, and where its own levels pointed to a narrower gap. So a place that symmetry doesn't fix is usually taken from those bands, and is only rough.", "Coordinates of k are in the reciprocal axes of the conventional cell."], "caution": "The crystal's structure or ground state is in some doubt; see the notes after the results.", "values": {"band_gap_eV": 2.46, "gap_type": "indirect", "valence_top_at": "zone-boundary point k = (0.5, 0, 0)", "conduction_bottom_at": "near k = (0.05, 0, 0.25)", "least_direct_gap_eV": 2.51, "least_direct_gap_at": "near k = (0.05, 0, 0.25)", "band_gap_with_spin_orbit_eV": 2.43}, "structure": {"cell": {"a": 6.588, "b": 6.807, "c": 7.045, "alpha": 83.43, "beta": 87.92, "gamma": 81.14}, "sites": [["Y", "2i", 0.2125, 0.1965, 0.0688], ["P", "2i", 0.311, 0.7741, 0.7986], ["Se", "2i", 0.0827, 0.047, 0.7298], ["Se", "2i", 0.1228, 0.5377, 0.7613], ["S", "2i", 0.3917, 0.7741, 0.0797], ["S", "2i", 0.4368, 0.2481, 0.3703]], "relaxed_in": "r²SCAN+rVV10", "starting_structure": "a calculated one from the Open Quantum Materials Database"}, "ground_state": {"method": "r²SCAN+rVV10", "program": "dft", "energy_above_hull_meV_per_atom": 22, "band_gap_eV": 1.84, "magnetic_order": "none"}, "notes_on_the_results": {"notes": ["The gap with spin–orbit coupling is HSE06's, less the 0.03 eV that the coupling takes from the gap in r²SCAN on this structure.", "The remaining notes are on the crystal's structure and ground state.", "Another structure of this formula, one from OQMD in space group P-1 too but with its atoms arranged differently, lies 17 meV per atom below the crystal."]}, "run_times": {"this_property": ["HSE06 single point with band energies (12 atoms, 36 k-points, bands at 6 k-points): 22 s on 16 vCPUs (AMD EPYC).", "r²SCAN single point (12 atoms, 36 k-points): 13 s on 4 vCPUs (AMD EPYC).", "r²SCAN single point (12 atoms, 140 k-points): 10 s on 16 vCPUs (AMD EPYC).", "r²SCAN single point with band energies (12 atoms, 36 k-points, bands at 126 k-points): 14 s on 16 vCPUs (AMD EPYC).", "r²SCAN single point with band energies (12 atoms, 36 k-points, bands at 31 k-points): 19 s on 4 vCPUs (AMD EPYC).", "r²SCAN+SOC single point with band energies (12 atoms, 36 k-points, with a search for the band edges over many further k-points): 17 s on 16 vCPUs (AMD EPYC).", "Together these used 19 vCPU-minutes.", "Of these, the runs added for a study of the band edges with spin–orbit coupling (methods run: r²SCAN, r²SCAN+SOC) used 13 vCPU-minutes.", "A calculation may also rest on runs that weren't added for it."]}}